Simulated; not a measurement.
{"formula": "CsPbBr3", "space_group": "Pnma", "property": "relaxed structure and ground state", "method": {"name": "PBEsol", "program": "VASP 6.6.1", "in_general": "The crystal is relaxed with density functional theory in VASP, a plane-wave PAW code, using PBEsol, a GGA functional, with spin. DFT starts from a learned potential's guess (PET-MAD or PET-OMat) where that lies near the starting structure, and from the starting structure too where the guess goes far. A few collinear magnetic orders are tried wherever a moment survives, and the relaxation keeps the starting symmetry unless such an order lowers it. All this is at 0 K, for perfectly ordered crystals, without zero-point energy, spin–orbit coupling, a Hubbard U or long-range dispersion forces. VASP gives the energies, forces and stresses, and our own optimiser moves the atoms and the cell, with the stress corrected for the finite cutoff.", "caveats": ["Spin–orbit coupling, which is left out, may narrow this gap. In our tests on 186 insulators with lead, pooled over methods from PBE and r²SCAN to hybrids and G₀W₀, it took 0.3 eV off the gap in the median, and up to 1.4."]}, "values": {"volume_Å3_per_atom": 38.97, "density_g_per_cm3": 4.94, "formation_energy_eV_per_atom": -1.286, "band_gap_eV": 1.85, "least_direct_gap_eV": 1.85, "magnetic_order": "none"}, "structure": {"cell": {"a": 8.394, "b": 11.648, "c": 7.971}, "sites": [["Cs", "4c", 0.0677, 0.25, 0.4783], ["Pb", "4a", 0, 0, 0], ["Br", "4c", 0.4886, 0.25, 0.5738], ["Br", "8d", 0.2013, 0.5384, 0.6965]], "relaxed_in": "PBEsol", "starting_structure": "a measured one from the Crystallography Open Database", "before_relaxation": {"space_group": "Pnma", "cell": {"a": 8.244, "b": 11.735, "c": 8.198}, "sites": [["Cs", "4c", 0.031, 0.25, 0.493], ["Pb", "4a", 0, 0, 0], ["Br", "4c", 0.4963, 0.25, 0.5455], ["Br", "8d", 0.2065, 0.5239, 0.7061]]}}, "measured": ["Measured at an unlisted temperature: a = 8.244 Å, b = 11.735 Å and c = 8.198 Å (Stoumpos et al., Crystal Growth & Design, 2013; COD 4510745). The relaxed volume is 1.7% smaller. In the measured cell, the relaxed fractional coordinates put every atom within 0.33 Å of its measured place."], "notes_on_the_results": {"notes": ["Relaxed CsPbBr₃: space group Pnma, 20 atoms in the primitive cell, 38.97 Å³ per atom, 4.94 g/cm³", "Neighbours: Cs has 9 Br (8 at 3.61 to 3.95 and 1 at 4.45 Å) [1 more Br at 4.92 Å]. Pb has 6 Br (2 at 2.97, 2 at 2.98 and 2 at 2.99 Å) [PbBr₆ octahedron]. Br1 has 2 Pb at 2.97 Å (157° apart) and 3 Cs (1 at 3.61, 1 at 3.63 and 1 at 4.45 Å). Br2 has 2 Pb at 2.98 and 2.99 Å (151° apart) and 3 Cs (1 at 3.62, 1 at 3.86 and 1 at 3.95 Å).", "DFT ends in this structure both from the starting structure and from a learned potential's guess.", "Formation energy: −1.286 eV per atom, from bcc Cs (space group Im-3m), fcc Pb (space group Fm-3m) and solid Br₂ (space group Cmce).", "Magnetism: no moments survive from a start with parallel spins.", "Band gap (PBEsol): 1.85 eV, direct, at Γ. Spin–orbit coupling, which is left out, may narrow this gap. In our tests on 186 insulators with lead, pooled over methods from PBE and r²SCAN to hybrids and G₀W₀, it took 0.3 eV off the gap in the median, and up to 1.4."]}, "run_times": {"this_calculation": ["VASP, PBEsol single point, 2 runs (20 atoms, 8 k-points, spin-polarised, light settings): 84 to 88 s each on 32 vCPUs (AMD EPYC).", "The learned potential PET-OMat, finite-difference Hessian to precondition DFT's relaxation, 3 runs (20 atoms): 9 to 10 s each on 4 vCPUs (AMD EPYC), summing to 29 s.", "VASP, PBEsol relaxation, 3 runs (20 atoms): from 4.0 min (36 k-points, 3 steps) to 4.6 min (4 k-points, 8 steps) on 32 vCPUs (Intel Xeon), summing to 13 min.", "VASP, PBEsol single point with band energies (20 atoms, 18 k-points, bands at 51 k-points): 6.0 min on 32 vCPUs (AMD EPYC).", "Together these used 12 vCPU-hours."]}}